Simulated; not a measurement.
{"formula": "Ti2IBr3", "space_group": "Pmn2_1", "property": "effective masses", "method": {"name": "r²SCAN+U+rVV10 without spin–orbit coupling or phonons, as the bare bands' conductivity masses, averaged over each edge's carriers at 300 K", "program": "The DFT code and BoltzTraP2 26.3.1"}, "notes": ["The layers lie in the ab plane.", "A carrier's mass is the harmonic mean over directions.", "The distance to the next band is the least at one k-point, among the states within 0.1 eV of the edge.", "Spin–orbit coupling on its heavy atoms can change the masses markedly.", "The moments are held in their order, which a real crystal may have lost at 300 K. Another order, even of nearly the same energy, can halve or double a heavy mass.", "Values are capped at 50 mₑ. A heavier mass is only rough, and the interpolation's noise can make it far too light.", "These masses can depend strongly on the U, and with the same U two codes differed by a quarter in one of our tests. Real carriers in such a crystal may hop as small polarons, which are left out.", "Coordinates of k are in the reciprocal axes of the conventional cell.", "The remaining notes are on the crystal's structure and ground state.", "In our tests on five chlorides and bromides, the gap in r²SCAN with a U was up to 1.5 eV too narrow.", "r²SCAN+U+rVV10 can choose the wrong magnetic order, or give one to a crystal that really has none."], "caution": "Some of these results are doubtful; see the notes after them.", "structure": {"cell": {"a": 3.987, "b": 6.848, "c": 12.922}, "sites": [["Ti", "2a", 0, -0.0855, 0], ["Ti", "2a", 0, 0.58, 0.5006], ["I", "2a", 0, 0.2527, 0.864], ["Br", "2a", 0, 0.2481, 0.3848], ["Br", "2a", 0, 0.5803, 0.1153], ["Br", "2a", 0, 0.9165, 0.614]], "relaxed_in": "r²SCAN+U+rVV10 (U = 1.4 eV on Ti)", "starting_structure": "a calculated one from the Open Quantum Materials Database"}, "values": {"electron_mass_mₑ": 5.5, "electron_masses_by_direction_mₑ": {"along b": 3.1, "along a": 4.7, "along c": "over 50"}, "electron_mass_within_layers_mₑ": 3.7, "electron_density_of_states_mass_mₑ": 5.9, "effective_density_of_conduction_states_at_300_K_per_cm3": 3.6e+20, "conduction_bottom_at": "Γ", "distance_to_the_next_conduction_band_of_its_spin_eV": 0.01, "hole_mass_mₑ": 8.7, "hole_masses_by_direction_mₑ": {"along a": 4.6, "along b": 8.0, "along c": "over 50"}, "hole_mass_within_layers_mₑ": 5.8, "hole_density_of_states_mass_mₑ": 11, "effective_density_of_valence_states_at_300_K_per_cm3": 8.7e+20, "valence_top_at": "zone-boundary point k = (0.5, 0, 0)", "distance_to_the_next_valence_band_of_its_spin_eV": 0.02}, "ground_state": {"method": "r²SCAN+U+rVV10", "program": "dft", "energy_above_hull_meV_per_atom": 10, "magnetic_order": "antiferromagnetic"}, "notes_on_the_results": {"notes": ["Electrons, whose edge lies at Γ: 3.08 mₑ along b, 4.72 along a and 180 along c, with a harmonic mean of 5.53. Within the layers the mass runs from 3.08 mₑ along b to 4.72 along a, with a harmonic mean of 3.73. Their density-of-states mass, with all bands and valleys, is 5.85 mₑ. At the edge's own wavevector, the next band of its spin lies 0.02 eV higher. Among the states within 0.1 eV of the edge, that vertical distance falls to about 0.01 eV.", "Holes, whose edge lies at the zone-boundary point k = (0.5, 0, 0): 4.57 mₑ along a, 7.99 along b and 3100 along c, with a harmonic mean of 8.71. Within the layers the mass runs from 4.57 mₑ along a to 7.99 along b, with a harmonic mean of 5.81. Their density-of-states mass, with all bands and valleys, is 10.6 mₑ. At the edge's own wavevector, the next band of its spin lies 0.04 eV lower. Among the states within 0.1 eV of the edge, that vertical distance falls to about 0.02 eV.", "The remaining notes are on the crystal's structure and ground state.", "The crystal's relaxation moved far from the starting structure."], "on_the_method": {"known_error": "We have no test on magnets or on bands as narrow as its electrons' and holes', whose masses depend strongly on the functional and the U, and whose real carriers often hop as small polarons."}}, "run_times": {"this_property": ["r²SCAN+U+rVV10 single point with band energies, 4 runs (12 atoms, 112 k-points, spin-polarised): from 38 s (bands at 50 k-points) to 1.7 min (bands at 320 k-points) on 16 vCPUs (Intel Xeon), summing to 4.8 min.", "BoltzTraP2, band interpolation and Boltzmann transport (12 atoms, 12 bands, 301 irreducible k-points): 4 s on 4 vCPUs (AMD EPYC).", "Together these used 78 vCPU-minutes."]}}